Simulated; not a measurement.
{"formula": "Cs2K3H5", "space_group": "C2/m", "property": "orbital make-up of the electronic states", "method": {"name": "r²SCAN+rVV10, with Löwdin's projections of the states", "program": "our DFT code", "known_error": "In our tests on 61 crystals, our DFT code and VASP agreed within 0.05 eV on a centre and 1 point on a share nine times in ten, but another choice of orbitals often changes a share by 10 to 60% of itself, and typically moves a centre by 0.1 eV, or by 0.3 for an early metal's d and 0.7 for a metal's p."}, "notes": ["Our DFT code projects the states on free atoms' orbitals, made orthogonal by Löwdin's method, and our own script averages over energy, so counts and shares are approximate.", "A shell's centre is the mean energy of the middle 80% of its filled states, over all its element's atoms, and its marks are the means around their 10% and 90% points. Its count includes its share of the bonds, so a formally empty shell has one too.", "Energies are from the valence-band top, and states are counted down to −12 eV, or −17 for Cs 5p and K 3p. A shell may have gaps between its marks, so its centre is a mean and needn't be a level. Weight in a distant band can pull a mark far out, and the centre too.", "The shares of the highest filled and the lowest empty state are means over any states that are degenerate with them. Those within 0.3 eV can differ, since a flatter band nearby can outweigh that state.", "The empty d shell of Cs isn't projected on, so the other atoms' shares take in part of that weight.", "These states are calculated without spin–orbit coupling, which would split Cs 5p.", "The remaining notes are on the crystal's structure and ground state.", "The gap in r²SCAN+rVV10 is typically 20 to 30% too narrow, by our tests."], "caution": "Some of these results are doubtful; see the notes after them.", "values": {"filled_shells": {"Cs 5p": {"electrons_per_atom": 6.0, "centre_eV": -8.11, "lower_mark_eV": -8.4, "upper_mark_eV": -7.9}, "K 3p": {"electrons_per_atom": 6.0, "centre_eV": -13.1, "lower_mark_eV": -13.2, "upper_mark_eV": -13.0}, "H 1s": {"electrons_per_atom": 1.6, "centre_eV": -0.47, "lower_mark_eV": -1.0, "upper_mark_eV": -0.2}}, "shares_within_0.3_eV_of_the_valence_band_top_percent": {"H 1s": 89, "the rest": 11}, "shares_within_0.3_eV_of_the_conduction_band_bottom_percent": {"H 1s": 3, "the rest": 97}, "shares_of_the_highest_filled_state_percent": {"H 1s": 92, "the rest": 8}, "shares_of_the_lowest_empty_state_percent": {"the rest": 100}}, "structure": {"cell": {"a": 14.603, "b": 4.168, "c": 10.48, "beta": 125.54}, "sites": [["Cs", "4i", 0.1752, 0, 0.769], ["K", "2a", 0, 0, 0], ["K", "4i", 0.3872, 0, 0.6228], ["H", "2d", 0, 0.5, 0.5], ["H", "4i", 0.1947, 0, 0.3139], ["H", "4i", 0.4131, 0, 0.0881]], "relaxed_in": "r²SCAN+rVV10", "starting_structure": "a calculated one from the Alexandria database"}, "ground_state": {"method": "r²SCAN+rVV10", "program": "our DFT code", "energy_above_hull_meV_per_atom": 19, "magnetic_order": "none"}, "notes_on_the_results": {"notes": ["The highest energy at which Cs 5p holds most of the states is −7.66 eV, and the next band begins 5.80 eV above that. The highest energy at which K 3p holds most of the states is −12.91 eV, and the next band begins 4.35 eV above that.", "The rest of the states lies in shells that aren't named, such as most elements' outer s, or in no orbital, as between the atoms. At the conduction-band bottom it is so large that the named shells are a poor description. Most metals' empty p shells aren't projected on, so their neighbours' counts and shares take in part of that weight."]}, "run_times": {"this_property": ["Our DFT code, r²SCAN+rVV10 single point with density of states (10 atoms, 7×7×7 k-mesh, 14×14×14 k-mesh for the density of states): 57 s on 16 vCPUs (Intel Xeon)."]}}